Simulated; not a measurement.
{"formula": "Zr5Sb3O", "space_group": "P6_3/mcm", "property": "Bader charges", "method": {"name": "r²SCAN, with Bader's analysis of the density", "program": "our DFT code", "known_error": "In our tests on over 100 crystals, our DFT code's and VASP's mean charges of an element differed by 0.01 e in the median, and by about 0.3 e at most, in perchlorates, where our DFT code's match a calculation with all the electrons."}, "notes": ["Sites are numbered by element in the order of the structure's list, and are given only where an element's atoms differ by 0.05 e or more.", "A Bader charge is not an oxidation state: in a salt it's usually smaller, and in an alloy it also counts how the atoms share the space.", "Our own script averages the atoms' charges, and gives any maximum of the density on a bond between two like atoms of a non-metal or metalloid to those atoms.", "Electrons between the atoms, as in an electride, count as an atom's unless the density has a maximum there.", "The values leave out spin–orbit coupling."], "values": {"mean_charges_e": {"Zr": 1.26, "Sb": -1.61, "O": -1.46}, "charges_of_unlike_sites_e": {"Zr1": 1.05, "Zr2": 1.39}, "mean_basin_volumes_Å3": {"Zr": 15.7, "Sb": 28.7, "O": 11.7}}, "structure": {"cell": {"a": 8.378, "c": 5.81}, "sites": [["Zr", "4d", "1/3", "2/3", 0], ["Zr", "6g", 0.229, 0, 0.25], ["Sb", "6g", 0.6003, 0, 0.25], ["O", "2b", 0, 0, 0]], "relaxed_in": "r²SCAN", "starting_structure": "a calculated one from the Materials Project"}, "ground_state": {"method": "r²SCAN", "program": "our DFT code", "energy_above_hull_meV_per_atom": 83, "magnetic_order": "none"}, "run_times": {"this_property": ["Our DFT code, r²SCAN single point with Bader charges (18 atoms, 324 k-points): 1.8 min on 4 vCPUs (Intel Xeon)."]}}